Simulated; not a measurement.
{"formula": "BaCa5Mg4", "space_group": "P4/mmm", "property": "optical response and colour of a metal", "method": {"name": "r²SCAN", "program": "dft", "known_error": "In our tests on 21 metals, its reflectance near 633 nm missed the measured one by 4 percentage points in the median, but by 19 to 28 in copper, TiN and AuAl₂, and in an earlier test by 38 in VN."}, "notes": ["The spectrum is that of independent particles, without local fields or spin–orbit coupling. The free electrons' damping isn't calculated, but taken as 0.1 eV. The transitions between bands are smeared by 0.1 eV, and their lifetimes, which would smooth peaks and dips, are left out.", "A reflectance is a flat surface's at normal incidence, and the colour is that of its mirror reflection in daylight. They and ε are means over polarisations. The film is free-standing and has that mean ε, and the sunlight is AM1.5G. The sphere is far smaller than the wavelength, and a value for a range is a mean over photon energy. The dip is the lowest clear local minimum from 390 to 750 nm, and its place is only rough.", "The lowest plasmon is taken as the first energy at which ε₁ rises through zero with an ε₂ under 2, or under 5 if that zero is sharp. The strongest peak of energy loss can lie far higher. Over 8 eV ε₁ often grazes zero, so the plasmon can be many eV wide, and another zero could have counted. Its energy hasn't been tested against measurement."], "values": {"unscreened_plasma_energy_of_free_electrons_eV": 3.92, "least_unscreened_plasma_energy_over_polarisations_eV": 2.74, "polarisation_of_plasmon_and_onset": "across c", "lowest_plasmon_eV": 9.03, "interband_onset_eV": null, "reflectance_percent": {"450 nm": 57, "550 nm": 61, "633 nm": 64, "650 nm": 64}, "permittivity_at_633_nm": {"ε1": -7.7, "ε2": 8.7}, "dip_in_reflectance": {"wavelength_nm": 500, "reflectance_percent": 55}, "interband_ε2": {"0.5 eV": 65, "0.75 eV": 24, "1 eV": 13, "1.25 eV": 13, "1.5 eV": 10, "2 eV": 8.2, "3 eV": 4.9, "5 eV": 2.4}, "plasmonic_quality_−ε1/ε2_at_633_nm": 0.89, "colour_CIELAB": {"L*": 82, "a*": 3, "b*": 5, "C*": 5}, "sunlight_absorbed_by_an_opaque_piece_percent": 31, "daylight_through_a_10_nm_film_percent": 48, "width_of_hyperbolic_range_eV": 0.0, "absorption_of_a_small_sphere_in_water_um2_per_um3": {"400 to 700 nm": 40, "700 to 1350 nm": 7.2}, "mean_interband_ε2_from_800_to_2500_nm": 20}, "structure": {"cell": {"a": 3.994, "c": 22.369}, "sites": [["Ba", "1a", 0, 0, 0], ["Ca", "1d", 0.5, 0.5, 0.5], ["Ca", "2h", 0.5, 0.5, 0.1469], ["Ca", "2h", 0.5, 0.5, 0.3239], ["Mg", "2g", 0, 0, 0.2363], ["Mg", "2g", 0, 0, 0.413]], "relaxed_in": "r²SCAN", "starting_structure": "a calculated one from the Alexandria database"}, "ground_state": {"method": "r²SCAN", "program": "dft", "energy_above_hull_meV_per_atom": 28, "magnetic_order": "none"}, "notes_on_the_results": {"notes": ["The free electrons' plasma energy is 3.92 eV (4.4 across c and 2.7 along c). The plasmon is given for light polarised across c, where the crystal conducts best. With the transitions between bands, the lowest plasmon lies at 9.03 eV, where that polarisation's ε₁ rises through zero and ε₂, with the free electrons' part, is 0.17. By axis, the lowest plasmons are: none under 8 eV across c and 4.80 eV along c.", "Up to 8 eV, the mean ε₂ of the transitions between bands has a local peak of 3.2 at 5.4 eV. For light polarised across c, the ε₂ of the transitions between bands is already over 1 at 0.3 eV, the lowest energy that is looked at, so no onset is given. A clear window, in which it stays under 1 just above the plasmon, is looked for only where the plasmon lies under 5 eV.", "Between 0.5 and 5 eV, a small sphere of it in water absorbs with its most prominent peak at 3.88 eV, where its cross-section for each volume is 180 μm² per μm³ and ε is −2.8 + 2.0i. The sphere's plasmon needs ε₁ near −3.5 and a small ε₂.", "From 4.81 eV to 5.25 eV, ε₁ is negative for one polarisation and positive for another. But to count as hyperbolic it has to be larger in size than ε₂ in both, and no such range is 0.05 eV wide. Within that stretch it comes nearest at 4.92 eV, where ε is −0.54 + 2.2i across c and 0.10 + 2.3i along c."]}, "run_times": {"this_property": ["r²SCAN single point with independent-particle optics (10 atoms, 162 k-points, 179 bands, k·p interpolation between the k-points): 84 s on 4 vCPUs (AMD EPYC)."]}}